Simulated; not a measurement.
{"formula": "La4Ru2Zn3", "space_group": "C2/m", "property": "optical response and colour of a metal", "method": {"name": "r²SCAN", "program": "dft", "known_error": "In our tests on 21 metals, its reflectance near 633 nm missed the measured one by 4 percentage points in the median, but by 19 to 28 in copper, TiN and AuAl₂, and in an earlier test by 38 in VN."}, "notes": ["The spectrum is that of independent particles, without local fields or spin–orbit coupling. The free electrons' damping isn't calculated, but taken as 0.1 eV. The transitions between bands are smeared by 0.1 eV, and their lifetimes, which would smooth peaks and dips, are left out.", "A reflectance is a flat surface's at normal incidence, and the colour is that of its mirror reflection in daylight. They and ε are means over polarisations. The film is free-standing and has that mean ε, and the sunlight is AM1.5G. The sphere is far smaller than the wavelength, and a value for a range is a mean over photon energy.", "r²SCAN misplaces the f levels of La, so the transitions from or to them are unreliable.", "The lowest plasmon is taken as the first energy at which ε₁ rises through zero with an ε₂ under 2, or under 5 if that zero is sharp. The strongest peak of energy loss can lie far higher. Over 8 eV ε₁ often grazes zero, so the plasmon can be many eV wide, and another zero could have counted. Its energy hasn't been tested against measurement."], "values": {"unscreened_plasma_energy_of_free_electrons_eV": 2.76, "least_unscreened_plasma_energy_over_polarisations_eV": 2.08, "polarisation_of_plasmon_and_onset": "in the direction in which the crystal conducts best", "lowest_plasmon_eV": 11.59, "interband_onset_eV": null, "reflectance_percent": {"450 nm": 53, "550 nm": 51, "633 nm": 54, "650 nm": 54}, "permittivity_at_633_nm": {"ε1": 1.6, "ε2": 19}, "interband_ε2": {"0.5 eV": 59, "0.75 eV": 39, "1 eV": 29, "1.25 eV": 25, "1.5 eV": 21, "2 eV": 19, "3 eV": 15, "5 eV": 6.3}, "colour_CIELAB": {"L*": 77, "a*": 2, "b*": -1, "C*": 2}, "sunlight_absorbed_by_an_opaque_piece_percent": 44, "daylight_through_a_10_nm_film_percent": 25, "width_of_hyperbolic_range_eV": 0.0, "absorption_of_a_small_sphere_in_water_um2_per_um3": {"400 to 700 nm": 15, "700 to 1350 nm": 5.6}, "mean_interband_ε2_from_800_to_2500_nm": 32}, "structure": {"cell": {"a": 16.309, "b": 4.064, "c": 7.477, "beta": 115.84}, "sites": [["La", "4i", 0.2209, 0, 0.1825], ["La", "4i", 0.431, 0, 0.6212], ["Ru", "4i", 0.4156, 0, 0.0565], ["Zn", "2a", 0, 0, 0], ["Zn", "4i", 0.1005, 0, 0.7365]], "relaxed_in": "r²SCAN", "starting_structure": "a calculated one from the Alexandria database"}, "ground_state": {"method": "r²SCAN", "program": "dft", "energy_above_hull_meV_per_atom": 80, "magnetic_order": "none"}, "notes_on_the_results": {"notes": ["The free electrons' plasma energy is 2.76 eV (3.6 along b, 2.4 at 7° from c and 2.1 nearly perpendicular to the bc plane). The plasmon is given for light polarised in the direction in which the crystal conducts best. With the transitions between bands, the lowest plasmon lies at 11.59 eV, where that polarisation's ε₁ rises through zero and ε₂, with the free electrons' part, is 0.95.", "For light polarised in the direction in which the crystal conducts best, the ε₂ of the transitions between bands is already over 1 at 0.3 eV, the lowest energy that is looked at, so no onset is given. A clear window, in which it stays under 1 just above the plasmon, is looked for only where the plasmon lies under 5 eV.", "At 633 nm, by axis, ε is −5.7 + 17i along b, 0.89 + 17i at 26° from a and 9.7 + 24i at 52° from c. Depending on the polarisation, the reflectance runs from 50 to 59%, a contrast of 9 points.", "The absorption of a small sphere of it in water has no strong, clear peak between 0.5 and 5 eV, but rises to 79 μm² per μm³ by 5 eV. The sphere's plasmon needs ε₁ near −3.5 and a small ε₂.", "From 0.51 eV to 2.85 eV, ε₁ is negative for one polarisation and positive for another, and that is the widest of several such stretches. But to count as hyperbolic it has to be larger in size than ε₂ in both, and no such range is 0.05 eV wide. Within that stretch it comes nearest at 1.96 eV, where ε is −5.7 + 17i along b and 9.6 + 24i at 51° from c."]}, "run_times": {"this_property": ["r²SCAN single point with independent-particle optics (9 atoms, 288 k-points, 144-point k-mesh for the optics, 178 bands, k·p interpolation between the k-points): 3.4 min on 4 vCPUs (AMD EPYC)."]}}